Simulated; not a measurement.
{"formula": "ScNiSn", "space_group": "P-62m", "property": "Raman spectrum", "method": {"name": "harmonic modes at Γ, from force constants by perturbation theory in r²SCAN", "program": "The DFT code, with our own scripts for the modes and their symmetries", "known_error": "In our tests on 8 metals, half of 23 measured Raman lines were met within 2.1%, but three were 13 to 15% off."}, "notes": ["The lines' areas aren't calculated.", "The k-points can move a metal's low modes far: in our tests a denser mesh raised one by half in one metal, and made a large imaginary one real in another.", "The values leave out spin–orbit coupling."], "caution": "Some of these results are doubtful; see the notes after them.", "structure": {"cell": {"a": 7.188, "c": 3.529}, "sites": [["Sc", "3f", 0.396, 0, 0], ["Ni", "1a", 0, 0, 0], ["Ni", "2d", "1/3", "2/3", 0.5], ["Sn", "3g", 0.7297, 0, 0.5]], "relaxed_in": "r²SCAN", "starting_structure": "a calculated one from the Materials Project"}, "values": {"lines_allowed_by_symmetry": 10, "strongest_line_cm-1": null, "strongest_line_percent_of_area": null, "strongest_line_efficiency_1e-9_per_cm_per_sr": null, "total_efficiency_1e-9_per_cm_per_sr": null, "lines": [{"frequency_cm-1": 122, "symmetry": "E″", "kinetic_energy_and_motion": "Sn 96%"}, {"frequency_cm-1": 126, "symmetry": "E′", "kinetic_energy_and_motion": "Sn 68%, Ni 29%"}, {"frequency_cm-1": 128, "symmetry": "A1′", "kinetic_energy_and_motion": "Sn 72%, Sc 28%"}, {"frequency_cm-1": 165, "symmetry": "E′", "kinetic_energy_and_motion": "Sc 75%, Ni 20%"}, {"frequency_cm-1": 177, "symmetry": "E′", "kinetic_energy_and_motion": "Ni 76%"}, {"frequency_cm-1": 182, "symmetry": "E″", "kinetic_energy_and_motion": "Sc 96%"}, {"frequency_cm-1": 193, "symmetry": "E′", "kinetic_energy_and_motion": "Ni 80%, Sn 17%"}, {"frequency_cm-1": 206, "symmetry": "E′", "kinetic_energy_and_motion": "Ni 68%, Sn 30%"}, {"frequency_cm-1": 243, "symmetry": "A1′", "kinetic_energy_and_motion": "Sc 72%, Sn 28%"}, {"frequency_cm-1": 244, "symmetry": "E′", "kinetic_energy_and_motion": "Sc 85%"}], "optical_modes_by_where_symmetry_allows_them": {"Raman": "2A1′ + 2E″", "infrared": "3A2″", "Raman and infrared": "6E′", "neither Raman nor infrared": "A1″ + 2A2′"}}, "ground_state": {"method": "r²SCAN", "program": "dft", "energy_above_hull_meV_per_atom": 0, "magnetic_order": "none"}, "notes_on_the_results": {"notes": ["In r²SCAN the crystal has no gap, so any laser would be in resonance.", "Its harmonic spectrum, by frozen waves, has a mode of 57i cm⁻¹ at A, so the crystal may distort at 0 K, and all of this is for the undistorted structure."]}, "run_times": {"this_property": ["r²SCAN DFPT Γ-point phonons with their ground state (9 atoms, 686 k-points): 18 min on 16 vCPUs (AMD EPYC)."]}}